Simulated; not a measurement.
{"pair": "Ta–Os", "atomic_numbers": [73, 76], "series": ["Short-range repulsion between Ta and another atom", "Short-range repulsion between Os and another atom"], "about": "The energy of two neutral atoms as they're pushed together, over that of the separate atoms in the same method. It sets how an ion scatters and slows in plasma etching, sputtering and implantation. Each value is that of the lowest electronic state found with the nuclei at rest. A real collision can be too fast to stay in that state, and can eject electrons, and in a solid the neighbours change the last few eV.", "method": "All-electron calculations in PySCF, spin-unrestricted, with scalar relativity (spin-free X2C), Gaussian nuclei, density fitting and no spin–orbit coupling. The basis is Dyall's uncontracted all-electron triple-zeta one, to which we added even-tempered diffuse functions, and d and f functions in its gaps. It has no counterpoise correction. Of the functionals, r²SCAN is the main one, and only ωB97M-V has a term for dispersion.", "search": "At each distance r²SCAN searched the spins and the numbers of filled σ, π, δ and φ orbitals, in the like double-zeta basis, with real orbitals and the symmetry C2v. It moved one electron at a time, tried the neighbouring distances' configurations and orbitals, and tried opposite spins on the two atoms. The other methods ranked up to twelve of its configurations within 2 eV of its lowest, in that basis. Its own lowest few and each of theirs were then run in the triple-zeta basis, where each method gives its lowest. They all start from r²SCAN's orbitals, so they can miss a state that it puts higher or lacks, as where Hartree–Fock would part the two spins further, or slide into another of the same symmetry. No solution's stability was tested, so one may be a saddle point, and too high. For each free atom, up to eight within 2 eV were run in every method. A d-block atom was also run from every high-spin filling of its s and d orbitals, and of their hybrids. Under about 100 eV, Hartree–Fock then made a like search of its own for the pair, and gives the lower of its two results. MP2 and CCSD(T) weren't run on that search's states.", "formulas": "ZBL, Kr–C and Molière aren't calculations of this pair. They're the general screened Coulomb formulas that simulators of sputtering and implantation use, with the last two on Firsov's screening length, as in SDTrimSP's manual (Mutzke et al., report IPP 2019-02).", "numerical_checks": "A sample of 89 pairs was searched again, about twice as widely. Atoms with open d shells are the hardest to search, and there is one such atom in 39 of those pairs, and two in 14. Of the sample's 1845 distances, the second search was over 0.05 eV lower at 5 (at worst by 0.08 eV, for Mg–La at 2.2 Å, or 4% of its energy of 2.11 eV), and the first at 4 (at worst by 0.12 eV, for Br–Zr at 2 Å, or 7.1% of its energy of -1.67 eV). At 24 test geometries of 12 pairs, a much finer grid, exact integrals on the same density, and dropping fewer nearly dependent functions each moved r²SCAN's repulsion by at most 0.004 eV, and at most 0.7%.", "lab_check": "This sort of pair hasn't been checked against measurements, which we have only for pairs of noble gases. Pairs of noble gases missed our check against 26 curves of 14 pairs, which were fitted to the scattering of fast beams between 1954 and 1974, and mostly come from one review (Leonas, Sov. Phys. Usp. 15, 266 (1973)). At the middles of those curves, from 0.4 to 78 eV, r²SCAN's closest approach is off by a mean 5.4% (the mark was 5%, the signed mean is +3.7% and the worst 13%), CCSD(T)'s by 5.4% and the ZBL formula's by 9.7%. In its changes between pairs, of a mean 0.61 Å, r²SCAN is off by 21% (the mark was a third), with the right sign in 219 of the 222 over 0.1 Å.", "doubts": ["All the methods lack spin–orbit coupling, which is strong in Os and Ta. In rough tests of six pairs with W, Pt, Pb or Bi (smeared r²SCAN without spin, in the double-zeta basis), it raised the repulsion by 8 to 48% at 2 to 5 eV, and moved it by up to 5% near 35 eV, and by at most 0.6% over 200 eV. So the last few eV are probably too low, and the free atom's spin needn't be the real one's."], "free_atoms_in_r²SCAN": {"Ta": {"spin": 3, "highest_filled_level_eV": -4.72}, "Os": {"spin": 4, "highest_filled_level_eV": -5.02}}, "energies_eV": [{"distance_Å": 0.45, "r²SCAN": 7329.2, "LDA": 7312.0, "PBE0": 7324.7, "ωB97M-V": 7328.8, "Hartree–Fock": 7333.3, "ZBL": 8627.5, "Kr–C": 7112.0, "Molière": 9111.8}, {"distance_Å": 0.5, "r²SCAN": 5150.2, "LDA": 5136.4, "PBE0": 5146.4, "ωB97M-V": 5149.7, "Hartree–Fock": 5150.7, "ZBL": 6181.6, "Kr–C": 5014.5, "Molière": 6606.6}, {"distance_Å": 0.6, "r²SCAN": 2598.9, "LDA": 2589.5, "PBE0": 2596.7, "ωB97M-V": 2599.1, "Hartree–Fock": 2598.2, "ZBL": 3345.8, "Kr–C": 2629.9, "Molière": 3583.0}, {"distance_Å": 0.7, "r²SCAN": 1401.9, "LDA": 1394.9, "PBE0": 1400.7, "ωB97M-V": 1402.6, "Hartree–Fock": 1402.7, "ZBL": 1909.7, "Kr–C": 1453.9, "Molière": 2001.4}, {"distance_Å": 0.8, "r²SCAN": 790.3, "LDA": 784.9, "PBE0": 789.9, "ωB97M-V": 791.5, "Hartree–Fock": 792.9, "ZBL": 1134.6, "Kr–C": 833.8, "Molière": 1141.6}, {"distance_Å": 0.9, "r²SCAN": 456.5, "LDA": 451.9, "PBE0": 456.4, "ωB97M-V": 457.6, "Hartree–Fock": 460.1, "ZBL": 696.2, "Kr–C": 490.7, "Molière": 661.6}, {"distance_Å": 1.0, "r²SCAN": 268.2, "LDA": 264.3, "PBE0": 268.3, "ωB97M-V": 269.3, "Hartree–Fock": 272.6, "ZBL": 439.2, "Kr–C": 294.2, "Molière": 388.2}, {"distance_Å": 1.1, "r²SCAN": 158.7, "LDA": 155.3, "PBE0": 159.0, "ωB97M-V": 159.9, "Hartree–Fock": 163.6, "ZBL": 283.9, "Kr–C": 178.9, "Molière": 230.1}, {"distance_Å": 1.2, "r²SCAN": 93.3, "LDA": 89.96, "PBE0": 93.51, "ωB97M-V": 94.37, "Hartree–Fock": 98.53, "ZBL": 187.6, "Kr–C": 109.9, "Molière": 137.5}, {"distance_Å": 1.3, "r²SCAN": 53.27, "LDA": 50.06, "PBE0": 53.53, "ωB97M-V": 54.41, "Hartree–Fock": 59.09, "ZBL": 126.5, "Kr–C": 68.13, "Molière": 82.78}, {"distance_Å": 1.4, "r²SCAN": 28.7, "LDA": 25.58, "PBE0": 29.02, "ωB97M-V": 29.95, "Hartree–Fock": 35.1, "ZBL": 86.78, "Kr–C": 42.51, "Molière": 50.12}, {"distance_Å": 1.5, "r²SCAN": 13.67, "LDA": 10.63, "PBE0": 14.08, "ωB97M-V": 15.06, "Hartree–Fock": 20.51, "ZBL": 60.5, "Kr–C": 26.67, "Molière": 30.5}, {"distance_Å": 1.6, "r²SCAN": 4.613, "LDA": 1.641, "PBE0": 5.102, "ωB97M-V": 6.164, "Hartree–Fock": 11.86, "ZBL": 42.79, "Kr–C": 16.82, "Molière": 18.64}, {"distance_Å": 1.8, "r²SCAN": -3.652, "LDA": -6.547, "PBE0": -3.029, "ωB97M-V": -1.809, "Hartree–Fock": 3.865, "ZBL": 22.17, "Kr–C": 6.763, "Molière": 7.045}, {"distance_Å": 2.0, "r²SCAN": -5.624, "LDA": -8.498, "PBE0": -4.913, "ωB97M-V": -3.562, "Hartree–Fock": 0.886, "ZBL": 11.93, "Kr–C": 2.755, "Molière": 2.695}], "closest_approach": {"about": "The turning point of a head-on collision with that energy in the centre-of-mass frame, by interpolating each method's energies.", "values": [{"energy_eV": 1, "distance_Å": {"r²SCAN": 1.661, "LDA": 1.61, "PBE0": 1.671, "ωB97M-V": 1.696, "Hartree–Fock": 1.985, "ZBL": 2.877, "Kr–C": 2.228, "Molière": 2.209}, "formulas'_errors_in_%_of_r²SCAN's_distance": {"ZBL": 73.3, "Kr–C": 34.2, "Molière": 33.0}, "of_the_methods_but_Hartree–Fock": {"spread_in_%_of_r²SCAN's_distance": 5.1, "against_ZBL": "all stop the atoms closer together"}}, {"energy_eV": 3, "distance_Å": {"r²SCAN": 1.625, "LDA": 1.58, "PBE0": 1.634, "ωB97M-V": 1.653, "Hartree–Fock": 1.839, "ZBL": 2.477, "Kr–C": 1.981, "Molière": 1.978}, "formulas'_errors_in_%_of_r²SCAN's_distance": {"ZBL": 52.4, "Kr–C": 21.9, "Molière": 21.7}, "of_the_methods_but_Hartree–Fock": {"spread_in_%_of_r²SCAN's_distance": 4.5, "against_ZBL": "all stop the atoms closer together"}}, {"energy_eV": 10, "distance_Å": {"r²SCAN": 1.534, "LDA": 1.506, "PBE0": 1.539, "ωB97M-V": 1.55, "Hartree–Fock": 1.631, "ZBL": 2.059, "Kr–C": 1.714, "Molière": 1.728}, "formulas'_errors_in_%_of_r²SCAN's_distance": {"ZBL": 34.2, "Kr–C": 11.7, "Molière": 12.6}, "of_the_methods_but_Hartree–Fock": {"spread_in_%_of_r²SCAN's_distance": 2.9, "against_ZBL": "all stop the atoms closer together"}}, {"energy_eV": 30, "distance_Å": {"r²SCAN": 1.393, "LDA": 1.378, "PBE0": 1.395, "ωB97M-V": 1.4, "Hartree–Fock": 1.43, "ZBL": 1.706, "Kr–C": 1.475, "Molière": 1.503}, "formulas'_errors_in_%_of_r²SCAN's_distance": {"ZBL": 22.5, "Kr–C": 5.8, "Molière": 7.9}, "of_the_methods_but_Hartree–Fock": {"spread_in_%_of_r²SCAN's_distance": 1.6, "against_ZBL": "all stop the atoms closer together"}}, {"energy_eV": 100, "distance_Å": {"r²SCAN": 1.187, "LDA": 1.181, "PBE0": 1.188, "ωB97M-V": 1.189, "Hartree–Fock": 1.197, "ZBL": 1.362, "Kr–C": 1.22, "Molière": 1.263}, "formulas'_errors_in_%_of_r²SCAN's_distance": {"ZBL": 14.7, "Kr–C": 2.7, "Molière": 6.4}, "of_the_methods_but_Hartree–Fock": {"spread_in_%_of_r²SCAN's_distance": 0.7, "against_ZBL": "all stop the atoms closer together"}}, {"energy_eV": 300, "distance_Å": {"r²SCAN": 0.979, "LDA": 0.976, "PBE0": 0.979, "ωB97M-V": 0.979, "Hartree–Fock": 0.981, "ZBL": 1.087, "Kr–C": 0.996, "Molière": 1.049}, "formulas'_errors_in_%_of_r²SCAN's_distance": {"ZBL": 11.1, "Kr–C": 1.8, "Molière": 7.2}, "of_the_methods_but_Hartree–Fock": {"spread_in_%_of_r²SCAN's_distance": 0.3, "against_ZBL": "all stop the atoms closer together"}}, {"energy_eV": 1000, "distance_Å": {"r²SCAN": 0.758, "LDA": 0.757, "PBE0": 0.758, "ωB97M-V": 0.758, "Hartree–Fock": 0.759, "ZBL": 0.825, "Kr–C": 0.767, "Molière": 0.824}, "formulas'_errors_in_%_of_r²SCAN's_distance": {"ZBL": 8.8, "Kr–C": 1.1, "Molière": 8.7}, "of_the_methods_but_Hartree–Fock": {"spread_in_%_of_r²SCAN's_distance": 0.2, "against_ZBL": "all stop the atoms closer together"}}, {"energy_eV": 3000, "distance_Å": {"r²SCAN": 0.578, "LDA": 0.578, "PBE0": 0.578, "ωB97M-V": 0.578, "Hartree–Fock": 0.578, "ZBL": 0.619, "Kr–C": 0.579, "Molière": 0.63}, "formulas'_errors_in_%_of_r²SCAN's_distance": {"ZBL": 7.0, "Kr–C": 0.1, "Molière": 9.0}, "of_the_methods_but_Hartree–Fock": {"spread_in_%_of_r²SCAN's_distance": 0.1, "against_ZBL": "all stop the atoms closer together"}}]}, "momentum_transfer_cross_section": {"about": "The classical scattering integral of 1 − cos θ over the impact area, at that energy in the centre-of-mass frame, by our own quadrature. A calculated curve counts only where it's positive, so the pair's attraction is left out. The nuclear stopping is the energy that the moving atom loses to one at rest, integrated over the impact area, and so is that area times half its loss in a head-on collision. It's for the elements' mean masses, and leaves out electronic stopping.", "values": [{"energy_eV": 100, "area_Å²": {"r²SCAN": 4.95, "LDA": 4.89, "PBE0": 4.96, "ωB97M-V": 4.97, "ZBL": 6.65, "Kr–C": 5.22, "Molière": 5.54}, "formulas'_errors_in_%_of_r²SCAN's_area": {"ZBL": 34.2, "Kr–C": 5.5, "Molière": 11.8}, "nuclear_stopping": {"Ta on Os": {"energy_in_the_laboratory_eV": 195, "eV_Å²": {"r²SCAN": 483.0, "ZBL": 648.0}}, "Os on Ta": {"energy_in_the_laboratory_eV": 205, "eV_Å²": {"r²SCAN": 508.0, "ZBL": 681.0}}}}, {"energy_eV": 300, "area_Å²": {"r²SCAN": 3.46, "LDA": 3.44, "PBE0": 3.46, "ωB97M-V": 3.46, "ZBL": 4.3, "Kr–C": 3.56, "Molière": 3.9}, "formulas'_errors_in_%_of_r²SCAN's_area": {"ZBL": 24.3, "Kr–C": 3.1, "Molière": 12.8}, "nuclear_stopping": {"Ta on Os": {"energy_in_the_laboratory_eV": 585, "eV_Å²": {"r²SCAN": 1010.0, "ZBL": 1260.0}}, "Os on Ta": {"energy_in_the_laboratory_eV": 615, "eV_Å²": {"r²SCAN": 1060.0, "ZBL": 1320.0}}}}, {"energy_eV": 1000, "area_Å²": {"r²SCAN": 2.13, "LDA": 2.12, "PBE0": 2.13, "ωB97M-V": 2.13, "ZBL": 2.54, "Kr–C": 2.18, "Molière": 2.48}, "formulas'_errors_in_%_of_r²SCAN's_area": {"ZBL": 19.1, "Kr–C": 2.3, "Molière": 16.5}, "nuclear_stopping": {"Ta on Os": {"energy_in_the_laboratory_eV": 1951, "eV_Å²": {"r²SCAN": 2080.0, "ZBL": 2470.0}}, "Os on Ta": {"energy_in_the_laboratory_eV": 2051, "eV_Å²": {"r²SCAN": 2180.0, "ZBL": 2600.0}}}}, {"energy_eV": 3000, "area_Å²": {"r²SCAN": 1.27, "LDA": 1.27, "PBE0": 1.27, "ωB97M-V": 1.27, "ZBL": 1.47, "Kr–C": 1.28, "Molière": 1.51}, "formulas'_errors_in_%_of_r²SCAN's_area": {"ZBL": 15.9, "Kr–C": 1.1, "Molière": 18.9}, "nuclear_stopping": {"Ta on Os": {"energy_in_the_laboratory_eV": 5854, "eV_Å²": {"r²SCAN": 3710.0, "ZBL": 4300.0}}, "Os on Ta": {"energy_in_the_laboratory_eV": 6154, "eV_Å²": {"r²SCAN": 3900.0, "ZBL": 4520.0}}}}]}, "electronic_states": {"about": "In r²SCAN. The screening is the energy as a share of the bare nuclei's repulsion. The spin is the excess of electrons with one spin over those with the other, or 2S. Where S² is well over S(S + 1), the determinant mixes several spin states, and its spin needn't be the true ground state's. Other methods' spins are given where their lowest configuration's differs. A dipole is positive if the second atom's end is. The next configuration's energy is over the lowest's, and is given only where one that was run lies within 1 eV. It has to differ in its numbers of σ, π, δ or φ electrons, or of doubly filled orbitals.", "values": [{"distance_Å": 0.45, "screening": 0.0413, "electrons": "49 σ, 64 π, 28 δ, 8 φ", "spin": 1, "S²": 0.75, "highest_filled_level_eV": -3.41, "dipole_D": -1.15, "next_configuration_eV": 0.6, "starts_tried": 16}, {"distance_Å": 0.5, "screening": 0.0322, "electrons": "49 σ, 64 π, 28 δ, 8 φ", "spin": 1, "S²": 0.75, "highest_filled_level_eV": -3.6, "dipole_D": -1.23, "next_configuration_eV": 0.09, "starts_tried": 24}, {"distance_Å": 0.6, "screening": 0.0195, "electrons": "51 σ, 62 π, 28 δ, 8 φ", "spin": 1, "S²": 1.76, "highest_filled_level_eV": -3.12, "dipole_D": -1.4, "spin_in_other_methods": {"LDA": 3, "PBE0": 3, "ωB97M-V": 3, "Hartree–Fock": 3}, "next_configuration_eV": 0.75, "starts_tried": 19}, {"distance_Å": 0.7, "screening": 0.0123, "electrons": "51 σ, 62 π, 28 δ, 8 φ", "spin": 3, "S²": 3.75, "highest_filled_level_eV": -3.11, "dipole_D": -5.15, "next_configuration_eV": 0.61, "starts_tried": 19}, {"distance_Å": 0.8, "screening": 0.00791, "electrons": "51 σ, 62 π, 28 δ, 8 φ", "spin": 3, "S²": 3.75, "highest_filled_level_eV": -3.58, "dipole_D": -3.15, "next_configuration_eV": 0.39, "starts_tried": 14}, {"distance_Å": 0.9, "screening": 0.00514, "electrons": "51 σ, 62 π, 28 δ, 8 φ", "spin": 3, "S²": 3.75, "highest_filled_level_eV": -3.54, "dipole_D": -2.75, "spin_in_other_methods": {"LDA": 1, "PBE0": 1, "ωB97M-V": 1}, "next_configuration_eV": 0.05, "starts_tried": 19}, {"distance_Å": 1.0, "screening": 0.00336, "electrons": "52 σ, 61 π, 28 δ, 8 φ", "spin": 1, "S²": 1.12, "highest_filled_level_eV": -3.63, "dipole_D": -1.63, "next_configuration_eV": 0.23, "starts_tried": 18}, {"distance_Å": 1.1, "screening": 0.00219, "electrons": "52 σ, 61 π, 28 δ, 8 φ", "spin": 1, "S²": 1.06, "highest_filled_level_eV": -3.5, "dipole_D": -1.73, "next_configuration_eV": 0.2, "starts_tried": 18}, {"distance_Å": 1.2, "screening": 0.0014, "electrons": "53 σ, 60 π, 28 δ, 8 φ", "spin": 1, "S²": 0.75, "highest_filled_level_eV": -3.51, "dipole_D": -1.38, "next_configuration_eV": 0.03, "starts_tried": 41}, {"distance_Å": 1.3, "screening": 0.000867, "electrons": "53 σ, 60 π, 28 δ, 8 φ", "spin": 1, "S²": 0.75, "highest_filled_level_eV": -3.56, "dipole_D": -1.21, "next_configuration_eV": 0.31, "starts_tried": 41}, {"distance_Å": 1.4, "screening": 0.000503, "electrons": "53 σ, 60 π, 28 δ, 8 φ", "spin": 1, "S²": 0.76, "highest_filled_level_eV": -3.62, "dipole_D": -1.02, "next_configuration_eV": 0.61, "starts_tried": 33}, {"distance_Å": 1.5, "screening": 0.000257, "electrons": "53 σ, 60 π, 28 δ, 8 φ", "spin": 1, "S²": 0.76, "highest_filled_level_eV": -3.69, "dipole_D": -0.94, "next_configuration_eV": 0.91, "starts_tried": 33}, {"distance_Å": 1.6, "screening": 9.24e-05, "electrons": "53 σ, 60 π, 28 δ, 8 φ", "spin": 1, "S²": 0.76, "highest_filled_level_eV": -3.78, "dipole_D": -0.99, "starts_tried": 34}, {"distance_Å": 1.8, "screening": -8.23e-05, "electrons": "53 σ, 60 π, 28 δ, 8 φ", "spin": 1, "S²": 0.76, "highest_filled_level_eV": -4.01, "dipole_D": -1.34, "starts_tried": 31}, {"distance_Å": 2.0, "screening": -0.000141, "electrons": "53 σ, 60 π, 28 δ, 8 φ", "spin": 1, "S²": 0.77, "highest_filled_level_eV": -4.28, "dipole_D": -1.68, "next_configuration_eV": 0.82, "starts_tried": 32}]}, "convergence_with_the_basis": [{"distance_Å": 0.6, "r²SCAN_eV": {"double_zeta": 2622.8, "triple_zeta": 2598.9, "quadruple_zeta": 2593.1}, "triple_over_quadruple_in_%": 0.2}, {"distance_Å": 1.0, "r²SCAN_eV": {"double_zeta": 274.0, "triple_zeta": 268.2, "quadruple_zeta": 264.9}, "triple_over_quadruple_in_%": 1.2}, {"distance_Å": 1.4, "r²SCAN_eV": {"double_zeta": 29.49, "triple_zeta": 28.7, "quadruple_zeta": 28.14}, "triple_over_quadruple_in_%": 2.0}, {"distance_Å": 1.6, "r²SCAN_eV": {"double_zeta": 4.962, "triple_zeta": 4.613, "quadruple_zeta": 4.408}, "triple_over_quadruple_in_%": 4.7}], "against_VASP": {"about": "How close VASP's PAW files can come. These are other runs than those above: r²SCAN without spin and with Fermi smearing of 0.3 eV, for the pair and its atoms, so that both codes treat spin and occupations alike. The values are free energies. VASP had its PBE-made files, a cubic box of 11 Å and the stated cutoff. Its error is against PySCF with all electrons, and includes those of its frozen cores, its overlapping spheres, its cutoff and its box, and that of PySCF's basis. The box's reached 3.5% in tests with Cs, at 3 eV. VASP's error is given as a percentage only where the all-electron repulsion is over 3 eV. A null is a run that didn't converge or finish, as VASP's may not where its spheres overlap far.", "values": [{"distance_Å": 1.2, "all_electrons_eV": 90.24, "VASP_eV": {"Ta and Os at 400 eV": 14.8, "Ta_pv and Os_pv at 400 eV": 103.1, "Ta_sv_GW and Os_sv_GW at 900 eV": 99.68}, "error_in_%": {"Ta and Os at 400 eV": -83.6, "Ta_pv and Os_pv at 400 eV": 14.3, "Ta_sv_GW and Os_sv_GW at 900 eV": 10.5}}, {"distance_Å": 1.3, "all_electrons_eV": 50.33, "VASP_eV": {"Ta and Os at 400 eV": 5.108, "Ta_pv and Os_pv at 400 eV": 60.41, "Ta_sv_GW and Os_sv_GW at 900 eV": 56.74}, "error_in_%": {"Ta and Os at 400 eV": -89.9, "Ta_pv and Os_pv at 400 eV": 20.0, "Ta_sv_GW and Os_sv_GW at 900 eV": 12.7}}, {"distance_Å": 1.4, "all_electrons_eV": 25.83, "VASP_eV": {"Ta and Os at 400 eV": -1.196, "Ta_pv and Os_pv at 400 eV": 32.48, "Ta_sv_GW and Os_sv_GW at 900 eV": 29.47}, "error_in_%": {"Ta and Os at 400 eV": -104.6, "Ta_pv and Os_pv at 400 eV": 25.8, "Ta_sv_GW and Os_sv_GW at 900 eV": 14.1}}, {"distance_Å": 1.5, "all_electrons_eV": 10.84, "VASP_eV": {"Ta and Os at 400 eV": -5.148, "Ta_pv and Os_pv at 400 eV": 14.77, "Ta_sv_GW and Os_sv_GW at 900 eV": 12.74}, "error_in_%": {"Ta and Os at 400 eV": -147.5, "Ta_pv and Os_pv at 400 eV": 36.2, "Ta_sv_GW and Os_sv_GW at 900 eV": 17.5}}, {"distance_Å": 1.6, "all_electrons_eV": 1.806, "VASP_eV": {"Ta and Os at 400 eV": -7.461, "Ta_pv and Os_pv at 400 eV": 3.923, "Ta_sv_GW and Os_sv_GW at 900 eV": 2.764}}, {"distance_Å": 1.8, "all_electrons_eV": -6.446, "VASP_eV": {"Ta and Os at 400 eV": -9.373, "Ta_pv and Os_pv at 400 eV": -5.901, "Ta_sv_GW and Os_sv_GW at 900 eV": -6.221}}, {"distance_Å": 2.0, "all_electrons_eV": -8.44, "VASP_eV": {"Ta and Os at 400 eV": -9.309, "Ta_pv and Os_pv at 400 eV": -8.259, "Ta_sv_GW and Os_sv_GW at 900 eV": -8.398}}, {"distance_Å": 2.2, "all_electrons_eV": -8.013, "VASP_eV": {"Ta and Os at 400 eV": -8.229, "Ta_pv and Os_pv at 400 eV": -7.928, "Ta_sv_GW and Os_sv_GW at 900 eV": -7.995}}, {"distance_Å": 2.4, "all_electrons_eV": -6.8, "VASP_eV": {"Ta and Os at 400 eV": -6.81, "Ta_pv and Os_pv at 400 eV": -6.747, "Ta_sv_GW and Os_sv_GW at 900 eV": -6.774}}]}, "notes_on_the_results": {"doubts": ["It has no MP2 or CCSD(T), since these atoms' levels have no common gap under which to freeze their cores and leave few enough electrons."]}, "run_times": ["a free atom's levels in PySCF, in r²SCAN and then Hartree–Fock, to choose its frozen core, 2 runs (1 atoms): 20 to 37 s each on 16 vCPUs (AMD EPYC).", "all-electron runs of a free atom in PySCF: a search of its configurations in r²SCAN, and then LDA, PBE0, ωB97M-V, Hartree–Fock, 2 runs (1 atoms): 240 to 311 s each on 16 vCPUs (AMD EPYC).", "all-electron runs of the pair at each distance in PySCF: a search of its configurations in r²SCAN, and then LDA, PBE0, ωB97M-V, Hartree–Fock (2 atoms): 20,729 s on 32 vCPUs (AMD EPYC).", "a search of the pair's configurations, in all-electron Hartree–Fock in PySCF (2 atoms): 10,761 s on 32 vCPUs (AMD EPYC).", "all-electron runs of a free atom in PySCF, from each high-spin filling of its s and d orbitals: r²SCAN, LDA, PBE0, ωB97M-V, Hartree–Fock, 2 runs (1 atoms): 191 to 534 s each on 16 vCPUs (AMD EPYC).", "all-electron r²SCAN single points without spin in PySCF, of the pair and its atoms (2 atoms): 654 s on 16 vCPUs (AMD EPYC)."]}